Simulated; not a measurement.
{"material": "amorphous Si₈₀La₂₀ oxynitride with 62% N", "family": "silicate glasses and oxynitrides", "design": {"base": "Si", "second": "La", "second_percent": 20, "third": null, "third_percent": 0, "fourth": null, "fourth_percent": 0, "nitrogen": 62}, "nominal_atomic_percent": {"La": 8.16, "N": 36.7, "O": 22.49, "Si": 32.65}, "method": "One cell of this glass, which learned potentials quenched from the melt and DFT then relaxed. One cell's values scatter about the glass's. Springs kept the hot anions from pairing. So fast a quench leaves more disorder than a real glass has, and the composition may really crystallise or unmix. VASP then calculated the cells in r²SCAN+rVV10 at one k-point, without spin. A cell counts as relaxed if no force is over 0.15 eV/Å. A learned potential proposes how the ions follow a strain or a field, and directions in which it slides are pinned. That can leave one cell's modulus a fifth too high. The moduli are Voigt's averages, an upper bound. Neighbours are counted within 1.32 times the cation's usual distance to its three nearest anions, and their means are over the cations. The mean bond length averages each kind of bond's median. The formation energy is from the elements' crystals and molecules, whose runs had their own cutoff and k-meshes, with no correction. The electrons' responses are plain r²SCAN's. The spectrum is of independent electrons on a finer mesh, with the empty bands raised by HSE06's shift. Tauc's line is fitted where α is 30,000 to 200,000 per cm, and no gap is given where it ends well below the cells' lowest transitions. The index is at 633 nm, from ε∞ in a finite field, with that spectrum's dispersion.", "check_against_measurements": {"summary": "Against measurements on dense films and bulk glasses of oxides and oxynitrides, this method's mean error, and its root-mean-square error in a change, were: density 1% low and 5% (45 cases); Young's modulus 18% low and 21% (29 cases); index 1% high and 3% (34 cases); dielectric constant κ 3% low and 37% (76 cases); Tauc gap 13% low and 23% (31 cases, and 1 with no value). Over amorphous materials of all sorts, they were 1% high and 2% for 50 bond lengths, and 1% high and 13% for 53 coordination numbers. No formation energy or thermal conductivity was compared.", "properties": {"density": {"bar": "met", "least_change_taken_as_resolved": "12%"}, "Young's modulus": {"bar": "missed, with an error in a change of 21% (23% among films), against a bar of 11% and 64% for predicting no change", "least_change_taken_as_resolved": "26%"}, "refractive index": {"bar": "missed, with an error in a change of 4.1% among films, against a bar of 3.5% and 19% for predicting no change", "least_change_taken_as_resolved": "7%"}, "dielectric constant κ": {"bar": "missed, with an error in a change of 37% (45% among films), against a bar of 15% and 90% for predicting no change", "least_change_taken_as_resolved": "45%"}, "Tauc gap": {"bar": "missed, with an error in a change of 23%, against a bar of 9% and 39% for predicting no change", "least_change_taken_as_resolved": "26%"}, "mean bond length": {"bar": "missed, with an error in a change of 2.7% among films, against a bar of 2% and 22% for predicting no change", "least_change_taken_as_resolved": "4%"}, "mean coordination number": {"bar": "missed, with an error in a change of 13% (15% among films), against a bar of 10% and 69% for predicting no change", "least_change_taken_as_resolved": "17%"}}}, "atoms_in_the_cell": {"La": 8, "N": 36, "O": 22, "Si": 32}, "density_g_per_cm3": 3.726, "youngs_modulus_gpa": 146.811, "mean_coordination": 4.5, "mean_bond_length_angstrom": 1.957, "formation_energy_ev_per_atom": -1.94, "static_dielectric_constant": 10.787, "refractive_index": 1.945, "tauc_gap_ev": 4.682, "bulk_modulus_gpa": 106.846, "shear_modulus_gpa": 57.754, "electronic_dielectric_constant": 3.684, "hse06_gap_between_levels_at_gamma_ev": 3.777, "failures": [], "structure_from_the_learned_potential": {"cubic_cell_side_angstrom": 10.86, "positions_angstrom": {"La": [[2.84, 2.394, 3.739], [9.237, 6.057, 3.517], [6.239, 5.567, 9.93], [1.505, 8.257, 1.103], [5.591, 0.035, 5.736], [4.58, 9.712, 9.601], [8.43, 10.769, 1.111], [3.706, 3.031, 8.441]], "N": [[8.465, 5.91, 10.57], [6.277, 10.01, 7.89], [7.21, 3.164, 6.162], [7.945, 0.578, 5.451], [9.846, 2.039, 6.901], [6.585, 1.825, 8.502], [9.533, 10.823, 3.248], [4.393, 5.562, 1.956], [9.414, 8.897, 5.153], [3.904, 6.886, 5.659], [6.806, 0.136, 10.323], [10.492, 1.279, 9.654], [10.213, 6.049, 8.493], [8.399, 3.948, 8.753], [10.71, 4.141, 10.612], [4.395, 1.374, 10.244], [0.147, 10.439, 1.032], [6.435, 3.093, 0.296], [10.505, 6.655, 1.383], [8.744, 2.35, 1.798], [2.716, 4.828, 4.114], [3.579, 0.585, 2.097], [5.973, 7.237, 3.385], [8.146, 8.01, 1.679], [6.157, 9.932, 2.398], [5.522, 4.916, 4.485], [1.772, 1.728, 10.838], [0.806, 0.058, 7.41], [4.023, 9.238, 3.983], [1.993, 5.3, 1.295], [7.288, 4.857, 2.369], [10.753, 8.496, 7.715], [10.566, 4.321, 2.66], [1.535, 8.469, 5.53], [1.225, 3.166, 8.391], [6.09, 8.491, 5.875]], "O": [[8.82, 10.753, 8.23], [3.918, 9.027, 1.019], [3.507, 3.067, 1.439], [10.435, 6.68, 5.806], [3.495, 0.803, 7.325], [5.167, 2.135, 4.559], [9.33, 2.835, 4.431], [0.5, 1.708, 2.902], [5.793, 4.275, 8.154], [8.085, 7.807, 7.88], [1.496, 9.887, 9.747], [2.306, 7.359, 2.997], [0.068, 4.393, 6.264], [2.672, 8.632, 7.829], [5.595, 7.62, 8.633], [3.89, 4.664, 10.16], [1.576, 2.246, 5.975], [2.441, 0.115, 5.093], [1.317, 9.825, 3.175], [1.799, 6.205, 7.14], [4.23, 3.89, 6.183], [9.571, 8.263, 10.15]], "Si": [[5.838, 5.528, 2.926], [2.343, 9.455, 4.391], [8.958, 10.375, 4.697], [4.421, 9.971, 2.307], [0.272, 5.02, 1.22], [6.737, 8.385, 2.419], [6.081, 1.725, 10.238], [0.764, 0.364, 10.571], [0.42, 2.995, 6.939], [0.199, 0.075, 2.639], [7.139, 3.357, 7.919], [2.086, 0.778, 6.551], [10.685, 8.31, 5.964], [9.117, 7.195, 0.537], [10.14, 0.812, 8.04], [3.502, 4.597, 0.834], [2.561, 7.504, 6.533], [8.561, 2.141, 5.69], [5.721, 3.45, 5.327], [1.221, 9.435, 8.169], [7.268, 0.239, 8.665], [3.95, 5.214, 5.178], [0.611, 2.757, 9.907], [9.54, 7.645, 8.606], [9.43, 4.905, 9.583], [6.554, 8.365, 7.508], [7.539, 3.447, 1.468], [5.029, 7.917, 4.741], [2.779, 5.848, 2.777], [3.377, 1.567, 0.719], [9.965, 2.763, 2.912], [0.204, 5.793, 7.046]]}}, "structure_relaxed_by_dft": {"cubic_cell_side_angstrom": 10.85, "positions_angstrom": {"La": [[2.835, 2.411, 3.746], [9.232, 6.102, 3.547], [6.216, 5.596, 9.939], [1.479, 8.258, 1.094], [5.57, 0.031, 5.724], [4.535, 9.741, 9.567], [8.417, 10.795, 1.084], [3.701, 3.026, 8.444]], "N": [[8.45, 5.923, 10.523], [6.257, 9.997, 7.871], [7.195, 3.14, 6.169], [7.934, 0.552, 5.445], [9.849, 2.008, 6.878], [6.555, 1.823, 8.499], [9.507, 10.795, 3.225], [4.392, 5.584, 1.946], [9.417, 8.843, 5.094], [3.922, 6.881, 5.659], [6.774, 0.123, 10.31], [10.476, 1.273, 9.645], [10.211, 6.034, 8.478], [8.421, 3.913, 8.724], [10.687, 4.15, 10.619], [4.376, 1.391, 10.248], [0.159, 10.426, 1.038], [6.434, 3.085, 0.292], [10.474, 6.655, 1.393], [8.749, 2.354, 1.792], [2.715, 4.846, 4.109], [3.566, 0.602, 2.113], [5.992, 7.231, 3.373], [8.113, 8.026, 1.624], [6.155, 9.941, 2.393], [5.523, 4.895, 4.459], [1.761, 1.737, 10.844], [0.809, 0.045, 7.397], [4.041, 9.219, 3.973], [1.981, 5.328, 1.305], [7.292, 4.866, 2.335], [10.742, 8.485, 7.698], [10.56, 4.332, 2.68], [1.547, 8.45, 5.522], [1.21, 3.17, 8.394], [6.129, 8.456, 5.861]], "O": [[8.801, 10.73, 8.241], [3.911, 9.041, 0.999], [3.497, 3.087, 1.448], [10.437, 6.659, 5.802], [3.499, 0.773, 7.359], [5.153, 2.114, 4.571], [9.295, 2.833, 4.427], [0.491, 1.706, 2.932], [5.785, 4.283, 8.177], [8.075, 7.796, 7.883], [1.504, 9.874, 9.738], [2.302, 7.397, 3.008], [0.078, 4.37, 6.238], [2.68, 8.612, 7.828], [5.584, 7.62, 8.648], [3.854, 4.677, 10.146], [1.611, 2.235, 5.99], [2.487, 0.097, 5.097], [1.312, 9.825, 3.187], [1.814, 6.18, 7.144], [4.229, 3.884, 6.176], [9.602, 8.259, 10.139]], "Si": [[5.844, 5.529, 2.906], [2.36, 9.421, 4.374], [8.933, 10.333, 4.672], [4.421, 9.979, 2.301], [0.263, 5.026, 1.233], [6.726, 8.393, 2.397], [6.061, 1.718, 10.236], [0.763, 0.368, 10.565], [0.426, 2.977, 6.935], [0.194, 0.075, 2.644], [7.126, 3.352, 7.925], [2.101, 0.753, 6.551], [10.684, 8.293, 5.948], [9.103, 7.194, 0.522], [10.127, 0.794, 8.032], [3.483, 4.622, 0.843], [2.57, 7.481, 6.526], [8.549, 2.119, 5.687], [5.723, 3.44, 5.319], [1.222, 9.415, 8.157], [7.242, 0.233, 8.654], [3.956, 5.212, 5.168], [0.594, 2.761, 9.91], [9.537, 7.629, 8.594], [9.416, 4.894, 9.567], [6.545, 8.355, 7.506], [7.534, 3.439, 1.463], [5.052, 7.908, 4.734], [2.771, 5.877, 2.782], [3.361, 1.583, 0.732], [9.952, 2.781, 2.92], [0.216, 5.761, 7.039]]}}, "run_times": ["melt and quench on the learned potential PET-MAD-S 1.6 (with VASP's single points, to correct its pressure), 6 runs (98 atoms): 4,483 to 6,243 s each on 4 vCPUs (AMD EPYC, Intel Xeon).", "r²SCAN+rVV10 relaxation in VASP, 6 runs (98 atoms): 211 to 3,612 s each on 16 vCPUs (AMD EPYC, Intel Xeon).", "r²SCAN response to a field in VASP, 4 runs (98 atoms): 1,057 to 2,332 s each on 16 vCPUs (AMD EPYC, Intel Xeon).", "r²SCAN+rVV10 force constants in VASP, 4 runs (98 atoms): 633 to 753 s each on 16 vCPUs (AMD EPYC).", "r²SCAN+rVV10 elastic constants in VASP, 6 runs (98 atoms): 583 to 2,440 s each on 16 vCPUs (AMD EPYC).", "HSE06 levels in VASP, 4 runs (98 atoms): 186 to 259 s each on 16 vCPUs (AMD EPYC).", "r²SCAN optical spectrum in VASP, 4 runs (98 atoms): 487 to 873 s each on 16 vCPUs (AMD EPYC, Intel Xeon)."]}